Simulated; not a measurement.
{"formula": "Rb3Ag2CuCl8", "space_group": "C2/m", "property": "relaxed structure and formation energy", "method": {"name": "r²SCAN+U+rVV10 (U = 3 eV on Cu)", "program": "dft", "known_error": "On oxides, oxysalts and halides of mono- and divalent Cu in our tests, each left out of the fit of its elements' energies, it missed measured formation enthalpies by 0.02 eV per atom on average. Its competing phases and elements may have used any of our builds. Put on one zero, their energies agreed within 0.13 meV per atom in nine of ten, but about one magnetic run in fifty ended in another state."}, "notes": ["A learned potential took the relaxation's first steps, and DFT finished it. No distortion of lower symmetry was looked for, except any that an order of spins or orbitals brings, so the crystal may be unstable against one.", "The hull is built from a list of measured and predicted phases of these elements, in the same method. Most of those were relaxed by a learned potential and then loosely by DFT, which in a few left the potential's cell as it was.", "The energies of the metals with a U, and of O₂, F₂ and Cl₂, each have a shift that is fitted to measured formation enthalpies.", "A label such as Rb1 counts that element's sites, in the structure's order.", "The formation energy is relative to bcc Rb, fcc Ag, Cu's fitted energy and Cl₂'s fitted energy.", "Our list of phases has no other structure of this formula, so none was compared.", "In our tests on five chlorides and bromides, the gap in r²SCAN with a U was up to 1.5 eV too narrow."], "values": {"formation_energy_eV_per_atom": -1.296, "energy_above_hull_meV_per_atom": 73, "band_gap_eV": 0.62, "gap_is_direct": false, "least_direct_gap_eV": 0.66, "density_g_per_cm3": 3.52, "volume_Å3_per_atom": 27.64, "magnetic_order": "none", "dimensions_of_bonding": 3, "is_polar": false, "nearest_neighbours_Å": {"Cu–Cl": 2.23, "Ag–Cl": 2.35, "Rb–Cl": 3.13}, "neighbours": {"Rb1": "10 Cl (2 at 3.30, 4 at 3.73 and 4 at 3.87 Å, the nearest two 180° apart) and 2 Ag at 3.75 Å", "Rb2": "10 Cl (8 at 3.13 to 3.41 and 2 at 3.99 Å) [1 more Cl at 4.76 Å]", "Ag": "4 Cl (1 at 2.35, 1 at 2.39 and 2 at 2.70 Å, the nearest two 163° apart) [AgCl₄, with angles of 79, 95, 99 and 163°]", "Cu": "6 Cl (4 at 2.23 and 2 at 2.95 Å)", "Cl1": "1 Ag at 2.39 Å, 1 Cu at 2.95 Å and 4 Rb (1 at 3.26, 1 at 3.30 and 2 at 3.31 Å)", "Cl2": "1 Ag at 2.35 Å and 3 Rb (1 at 3.13 and 2 at 3.73 Å)", "Cl3": "1 Cu at 2.23 Å, 1 Ag at 2.70 Å (Cu–Cl–Ag 169°) and 4 Rb (2 at 3.35 to 3.41 and 2 at 3.87 to 3.99 Å)"}, "lowest_mixture_of_other_formulas": [{"formula": "Rb2CuCl4", "space_group": "Cmce", "share_of_atoms": 0.5, "formation_energy_eV_per_atom": -1.635, "structure_is_from": "the Materials Project"}, {"formula": "RbAgCl3", "space_group": "Pm-3m", "share_of_atoms": 0.357, "formation_energy_eV_per_atom": -1.298, "structure_is_from": "the Materials Project"}, {"formula": "AgCl", "space_group": "Fm-3m", "share_of_atoms": 0.143, "formation_energy_eV_per_atom": -0.617, "structure_is_from": "the Materials Project"}], "energy_above_that_mixture_meV_per_atom": 73}, "structure": {"cell": {"a": 13.185, "b": 6.523, "c": 9.224, "beta": 102.74}, "sites": [["Rb", "2a", 0, 0, 0], ["Rb", "4i", 0.3542, 0, 0.6205], ["Ag", "4i", 0.2856, 0, 0.1703], ["Cu", "2c", 0, 0, 0.5], ["Cl", "4i", 0.1633, 0, 0.327], ["Cl", "4i", 0.3598, 0, 0.9613], ["Cl", "8j", 0.0822, 0.236, 0.6583]], "relaxed_in": "r²SCAN+U+rVV10 (U = 3 eV on Cu)", "before_relaxation": {"source": "a calculated one from the Alexandria database", "space_group": "P-3m1", "cell": {"a": 7.056, "c": 9.673}, "sites": [["Rb", "1a", 0, 0, 0], ["Rb", "2d", "1/3", "2/3", 0.3753], ["Ag", "2d", "1/3", "2/3", 0.7985], ["Cu", "1b", 0, 0, 0.5], ["Cl", "2d", "1/3", "2/3", 0.0468], ["Cl", "6i", 0.1585, 0.8415, 0.6504]]}}, "notes_on_the_results": {"notes": ["With a gap as narrow as this crystal's, r²SCAN+U+rVV10 can put the wrong valley lowest, as it does in Ge.", "The crystal's relaxation began in space group P-3m1 with 14 atoms in the primitive cell, and didn't keep that symmetry.", "Through its 4 Cl, Ag shares corners with 3 Cu. Through its 6 Cl, Cu shares corners with 6 Ag. That count leaves out Rb.", "No lower state came from starting with parallel or opposed spins.", "Occupations of the d shells' natural orbitals, out of 1 for each spin, with U = 3 eV on Cu: Cu, 1.00 × 3, 0.99, 0.78 in both spins.", "The band gap is indirect, from a point near k = (0.27, 0, 0.4) to a point near k = (1, 0.36, −0.5). The least direct gap lies at a point near k = (0.01, 0.4, 0.43). Here k is in the reciprocal axes of the conventional cell."]}, "run_times": {"relaxation_and_ground_state": ["The learned potential PET-MAD, first guess at the structure, which DFT may not use (14 atoms): 12 s on 4 vCPUs (AMD EPYC).", "r²SCAN+U+rVV10 single point, 2 runs (14 atoms): 11 s (75 k-points, light settings) and 40 s (36 k-points, spin-polarised) on 4 vCPUs (Intel Xeon).", "r²SCAN+U+rVV10 single point, 8 runs (spin-polarised, light settings): from 7 s (14 atoms, 75 k-points) to 39 s (28 atoms, 36 k-points) on 16 vCPUs, summing to 2.8 min.", "r²SCAN+U+rVV10 relaxation, 8 runs: from 14 s (14 atoms, 144 k-points, 3 steps) to 3.7 min (28 atoms, 48 k-points, spin-polarised, 16 steps) on 16 vCPUs, summing to 9.6 min.", "r²SCAN+U+rVV10 relaxation, 4 runs (spin-polarised): from 3.1 min (14 atoms, 288 k-points, 2 steps) to 41 min (28 atoms, 48 k-points, 23 steps) on 32 vCPUs (Intel Xeon), summing to 84 min.", "r²SCAN+U+rVV10 relaxation, 4 runs: from 2.1 min (14 atoms, 288 k-points, 2 steps) to 3.5 min (28 atoms, 32 k-points, 2 steps) on 16 vCPUs (Intel Xeon), summing to 12 min.", "r²SCAN+U+rVV10 single point (28 atoms, 120 k-points, spin-polarised): 3.5 min on 32 vCPUs (Intel Xeon).", "r²SCAN+U+rVV10 single point, 8 runs: from 23 s (28 atoms, 8 k-points, spin-polarised, light settings) to 2.4 min (28 atoms, 48 k-points) on 16 vCPUs, summing to 9.4 min.", "r²SCAN+U+rVV10 search for the lowest filling of the orbitals (28 atoms, 4 k-points, spin-polarised, light settings): 65 s on 16 vCPUs (Intel Xeon).", "r²SCAN+U+rVV10 single point, 6 runs (14 atoms): from 14 s (30 k-points, light settings) to 5.3 min (128 k-points) on 4 vCPUs (Intel Xeon), summing to 7.8 min.", "r²SCAN+U+rVV10 relaxation (14 atoms, 50 k-points, 2 steps): 30 s on 4 vCPUs (Intel Xeon).", "r²SCAN+U+rVV10 single point with band energies, 2 runs (14 atoms, 108 k-points): 37 s (bands at 68 k-points) and 52 s (bands at 118 k-points) on 4 vCPUs (Intel Xeon).", "Together these used 57 vCPU-hours."]}}